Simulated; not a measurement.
{"property": "core-level binding energies and their shifts (XPS)", "surface": "hydroxylated monoclinic ZrO₂(-111), with 4.5 bridging OH per nm²", "species": "BuPO3H2 (butylphosphonic acid), adsorbed whole. 1 of its O is bonded to 1 Zr of the surface. It donates 2 hydrogen bonds.", "structure_from": "r²SCAN+rVV10 in our DFT code relaxed it, after a search with a learned potential. It's a structure in which the adsorbate stays whole, but not the lowest.", "series": ["Core levels after adsorption of butyl compounds, BuX, on hydroxylated monoclinic ZrO₂(-111), with 4.5 bridging OH per nm², changing the head group X", "Core levels after adsorption of BuPO3H2 on hydroxylated crystalline oxides, changing the oxide"], "slab": "The slab was cut from the bulk crystal, with 3 trilayers, of which the lowest is held. Water was split on it, at places that were sought with the learned potential PET-MAD and ranked in r²SCAN+rVV10. Its back has the same ending, which is held too. Here its cell has 23 H, 81 O, 36 Zr, 4 C and P in all, on 1.33 nm², which makes 0.75 of the added species per nm². Every OH bridges two Zr, whereas half of those on the like face of HfO₂ are terminal, so the two differ in their sites as well as their cation.", "definition": "A binding energy is the energy that takes one electron out of that atom's core shell, with the other electrons relaxed and the nuclei held, as in the main line of an X-ray photoelectron spectrum (XPS). It counts from the clean face's vacuum level, with the substrate's own lines held where they are on the clean face, as spectra are aligned in practice. A measured spectrum counts from the sample's Fermi level, and so lies several eV lower, so it's the distances between the lines here, the substrate's included, that compare with one. A shift is this line less the other, so that a positive one is a higher binding energy. Its initial-state part is the change in the depth of the shell's Kohn–Sham level without a hole, and its final-state part is the rest, which is negative where the hole is better screened. Satellites, multiplets and vibrations are left out.", "method": "Plane-wave PAW DFT in VASP 6.6.1, in r²SCAN, HSE06 and PBEsol, all on that one structure, with a cutoff of 450 eV, real-space projectors, Gaussian smearing of 0.05 eV, the Γ point, and the Coulomb kernel cut off across the vacuum. The PAW files are H, O, Zr_sv, C and P_GW. Each energy is the difference of two self-consistent total energies, with and without the hole (ΔSCF). The hole is spherical and has no spin, and the rest of the core is frozen. The runs have no spin. The electron leaves the slab. Our own classical correction turns the thin slab, with a hole in every cell, into a thick solid with one hole. It treats the hole as a charge in a layered dielectric (after Komsa and Pasquarello, Phys. Rev. Lett. 110, 095505, 2013), whose permittivity is the slab's own answer to a field in r²SCAN. With a hole the bands' fillings are held, with few or no empty bands, so VASP's warnings of too few bands and of their order are expected. The energy is minimised until a step gains under 3 meV, or for at most 16 steps (twice, if those still gain over 30), in PBEsol from the ground state's orbitals, and then in each other functional from the last one's. That aims at the state which grows out of the ground state, though where the hole pulls an empty level down, electrons can drift into it. Charges are Bader's, from critic2, and count the hole's own. They're only a rough guide to a shift, since a hole makes its atom's basin swell, and the border between two atoms of one element moves easily. So a species' gain of Bader electrons overstates what the hole draws from the slab, most of all where its atom is bonded to the surface. A bond here is a distance within about 0.4 Å of the sum of two covalent radii.", "scale": "The calculation gives only differences, so each functional is made to match one measured line of each element, which no shift depends on: P 2p3/2 at 137.04 eV in PH3 gas (our estimate from the 136.87 eV of Perry et al., 1974, on a later calibration); O 1s at 539.9 eV in H2O gas (as given by Ozaki et al., 2016); C 1s at 290.84 eV in CH4 gas (as given by Wang and Chong, 2025); Zr 3d5/2 at 178.8 eV from the Fermi level in zirconium (as given by the X-Ray Data Booklet), with HSE06 made to match r²SCAN on ZrCl4 gas instead. ", "known_errors": "Our lab check was on OH, water and small molecules on oxides, half of them on TiO₂. r²SCAN missed 14 measured shifts between two lines of one element in one sample by 0.30 eV on average, or 11% of their mean size (HSE06 by 0.31 eV and PBEsol by 0.29 eV), and by 1.1 at most, and had the right sign in 14 of the 14 of 0.2 eV or more. It missed 4 distances between lines of unlike elements by 0.34 eV on average, or 0.16% (HSE06 by 0.26 eV and PBEsol by 0.53 eV), and by 0.5 at most. That met our own marks. It had no case like this one, with such a species on this sort of substrate, so these values' errors may be larger. A transition metal's own line in a compound is less sure: r²SCAN missed 6 measured shifts of Ti, Cr, Fe and Co between gases by 0.45 eV on average, or 18% (HSE06 by 0.30 eV). The scale of Zr is set in a metallic crystal, and carries over to other materials less well. On such scales r²SCAN's binding energies of gases were off from measurements by -0.1 to +0.1 eV for Sn, -1.2 to -0.3 eV for Ti, -1.1 to -0.3 eV for Cr, +0.3 to +0.4 eV for Fe and +0.2 to +0.9 eV for Co (at most 0.3%), and no other element was tested. A distance between such a line and another element's has that error too, and shifts between like compounds should be surer. On the molecules by which we chose the PAW files, r²SCAN's shifts differed on average from those of all-electron PySCF, whose whole core relaxes, by 0.25 eV for P (7%; 6 molecules; 0.10 eV in the final-state part alone), 0.03 eV for O (2%; 8 molecules; 0.05 eV in the final-state part alone), 0.05 eV for C (1%; 10 molecules; 0.03 eV in the final-state part alone) and 0.05 eV for Zr (2%; 4 molecules; 0.05 eV in the final-state part alone). In tests on a few insulators and semiconductors, a line moved by 0.03 eV on average and 0.16 at most with the holes twice as far apart, at the same coverage (21 holes, in PBEsol); by 0.03 eV on average and 0.10 at most with a thicker slab (9 holes, in PBEsol); by 0.01 eV on average and 0.08 at most with a finer k-mesh (15 holes, in PBEsol); by 0.03 eV on average and 0.13 at most with a cutoff of 600 eV and exact projectors (9 holes, in r²SCAN). Between our thin slabs of one compound, the distance of the substrate's own lines from each other varies by up to about 0.4 eV (0.7 in SrTiO₃). No shift of a surface species from a free molecule was checked against measurements, and such a one also has the error of the face's vacuum level. The lines are for this coverage, and include the field of the species in the other cells. In three PBEsol tests outside metals, a quarter of the coverage moved a line by 0.14 to 0.37 eV, or 14 to 27% of the species' change to the vacuum level. A line also depends on its structure: bonds 0.02 Å shorter moved one molecule's Hf 4f by 0.22 eV.", "substrate": {"about": "Its own lines are of a hole on one atom near the clean slab's middle, which is only 5 Å under its outermost atoms, moved by their initial-state shifts to the mean of that element's atoms there.", "binding_energy_eV": {"Zr 3d5/2": {"r²SCAN": 186.1, "HSE06": 186.12, "PBEsol": 185.78}, "O 1s": {"r²SCAN": 534.66, "HSE06": 534.63, "PBEsol": 534.83}}, "standard_deviation_of_those_atoms'_levels_in_r²SCAN_eV": {"Zr": 0.05, "O": 0.22}, "electronic_permittivity_in_the_slab's_middle_in_r²SCAN": 4.9, "change_of_the_vacuum_level_from_the_clean_face's_in_r²SCAN_eV": -0.38}, "lines": [{"line": "P 2p3/2", "atom": "P1", "which_is": "P in BuPO3H2, bonded to 3 O and C", "atoms_like_it_with_itself": 1, "bond_lengths_ang": {"O": [1.5, 1.57, 1.57], "C": [1.78]}, "height_over_the_clean_face's_outermost_heavy_atom_ang": 1.6, "binding_energy_eV": {"r²SCAN": 138.33, "HSE06": 138.46, "PBEsol": 138.05}, "shifts": [{"from": "free BuPO3H2's P bonded to 3 O and C", "eV": {"r²SCAN": -0.92, "HSE06": -0.91, "PBEsol": -0.98}, "initial-state_part_in_r²SCAN_eV": 0.42, "final-state_part_in_r²SCAN_eV": -1.34}], "in_r²SCAN": {"bader_charge_without_and_with_the_hole_e": [3.5, 2.79], "species'_gain_of_bader_electrons_with_the_hole": 0.15, "correction_for_the_hole's_images_already_included_eV": 2.78}}, {"line": "O 1s", "atom": "O2", "which_is": "O in BuPO3H2, bonded to P, and to Zr of the surface", "atoms_like_it_with_itself": 1, "bond_lengths_ang": {"P": [1.5], "surface Zr": [2.22]}, "height_over_the_clean_face's_outermost_heavy_atom_ang": 0.7, "binding_energy_eV": {"r²SCAN": 536.09, "HSE06": 536.09, "PBEsol": 536.13}, "shifts": [{"from": "the substrate's own line", "eV": {"r²SCAN": 1.43, "HSE06": 1.46, "PBEsol": 1.3}, "initial-state_part_in_r²SCAN_eV": 0.26, "final-state_part_in_r²SCAN_eV": 1.17}, {"from": "free BuPO3H2's O bonded to P", "eV": {"r²SCAN": -0.62, "HSE06": -0.61, "PBEsol": -0.69}, "initial-state_part_in_r²SCAN_eV": 0.85, "final-state_part_in_r²SCAN_eV": -1.47}], "in_r²SCAN": {"bader_charge_without_and_with_the_hole_e": [-1.5, -0.85], "species'_gain_of_bader_electrons_with_the_hole": 0.16, "correction_for_the_hole's_images_already_included_eV": 2.67}}, {"line": "C 1s", "atom": "C3", "which_is": "C in BuPO3H2, bonded to 2 H, C and P", "atoms_like_it_with_itself": 1, "bond_lengths_ang": {"H": [1.09, 1.09], "C": [1.53], "P": [1.78]}, "height_over_the_clean_face's_outermost_heavy_atom_ang": 3.3, "binding_energy_eV": {"r²SCAN": 290.23, "HSE06": 290.32, "PBEsol": 290.25}, "shifts": [{"from": "free BuPO3H2's C bonded to 2 H, C and P", "eV": {"r²SCAN": -0.61, "HSE06": -0.59, "PBEsol": -0.67}, "initial-state_part_in_r²SCAN_eV": 0.32, "final-state_part_in_r²SCAN_eV": -0.93}], "in_r²SCAN": {"bader_charge_without_and_with_the_hole_e": [-0.61, -1.37], "species'_gain_of_bader_electrons_with_the_hole": 0.11, "correction_for_the_hole's_images_already_included_eV": 3.01}}, {"line": "O 1s", "atom": "O4", "which_is": "O in BuPO3H2, bonded to H and P", "atoms_like_it_with_itself": 2, "bond_lengths_ang": {"H": [1.06], "P": [1.57]}, "hydrogen_bonds": ["donated to O, 1.44 Å from the H"], "height_over_the_clean_face's_outermost_heavy_atom_ang": 1.2, "binding_energy_eV": {"r²SCAN": 537.33, "HSE06": 537.31, "PBEsol": 537.27}, "shifts": [{"from": "the substrate's own line", "eV": {"r²SCAN": 2.67, "HSE06": 2.68, "PBEsol": 2.44}, "initial-state_part_in_r²SCAN_eV": 1.26, "final-state_part_in_r²SCAN_eV": 1.41}, {"from": "free BuPO3H2's O bonded to H and P", "eV": {"r²SCAN": -2.15, "HSE06": -2.15, "PBEsol": -2.18}, "initial-state_part_in_r²SCAN_eV": -0.34, "final-state_part_in_r²SCAN_eV": -1.81}], "in_r²SCAN": {"bader_charge_without_and_with_the_hole_e": [-1.51, -0.87], "species'_gain_of_bader_electrons_with_the_hole": 0.16, "correction_for_the_hole's_images_already_included_eV": 2.71}}, {"line": "C 1s", "atom": "C5", "which_is": "C in BuPO3H2, bonded to 2 H and 2 C", "atoms_like_it_with_itself": 2, "bond_lengths_ang": {"H": [1.1, 1.1], "C": [1.52, 1.52]}, "height_over_the_clean_face's_outermost_heavy_atom_ang": 4.6, "binding_energy_eV": {"r²SCAN": 290.33, "HSE06": 290.39, "PBEsol": 290.35}, "shifts": [{"from": "free BuPO3H2's C bonded to 2 H and 2 C (the mean of 2 such atoms, at 290.74 eV in r²SCAN, which lie from 290.71 to 290.77)", "eV": {"r²SCAN": -0.41, "HSE06": -0.39, "PBEsol": -0.45}, "initial-state_part_in_r²SCAN_eV": 0.24, "final-state_part_in_r²SCAN_eV": -0.65}], "in_r²SCAN": {"bader_charge_without_and_with_the_hole_e": [0.14, -1.06], "species'_gain_of_bader_electrons_with_the_hole": 0.07, "range_of_the_like_atoms'_initial-state_shifts_from_this_one_eV": [0.0, 0.18], "correction_for_the_hole's_images_already_included_eV": 3.21}}, {"line": "C 1s", "atom": "C6", "which_is": "C in BuPO3H2, bonded to 3 H and C", "atoms_like_it_with_itself": 1, "bond_lengths_ang": {"H": [1.09, 1.09, 1.09], "C": [1.52]}, "height_over_the_clean_face's_outermost_heavy_atom_ang": 4.6, "binding_energy_eV": {"r²SCAN": 290.3, "HSE06": 290.34, "PBEsol": 290.28}, "shifts": [{"from": "free BuPO3H2's C bonded to 3 H and C", "eV": {"r²SCAN": -0.33, "HSE06": -0.3, "PBEsol": -0.37}, "initial-state_part_in_r²SCAN_eV": 0.31, "final-state_part_in_r²SCAN_eV": -0.64}], "in_r²SCAN": {"bader_charge_without_and_with_the_hole_e": [0.02, -1.08], "species'_gain_of_bader_electrons_with_the_hole": 0.05, "correction_for_the_hole's_images_already_included_eV": 3.23}}, {"line": "Zr 3d5/2", "atom": "Zr7", "which_is": "surface Zr bonded to 6 O, and to O of the species", "atoms_like_it_with_itself": 1, "bond_lengths_ang": {"O": [2.07, 2.07, 2.07, 2.18, 2.23, 2.34], "species O": [2.22]}, "height_over_the_clean_face's_outermost_heavy_atom_ang": -1.5, "binding_energy_eV": {"r²SCAN": 186.0, "HSE06": 186.02, "PBEsol": 185.69}, "shifts": [{"from": "the substrate's own line", "eV": {"r²SCAN": -0.1, "HSE06": -0.1, "PBEsol": -0.1}, "initial-state_part_in_r²SCAN_eV": -0.22, "final-state_part_in_r²SCAN_eV": 0.12}], "in_r²SCAN": {"bader_charge_without_and_with_the_hole_e": [2.68, 2.74], "correction_for_the_hole's_images_already_included_eV": 2.34}}], "agreement_of_the_functionals": {"shifts_whose_sign_they_agree_on": 8, "shifts_whose_sign_they_disagree_on": 0, "other_shifts_within_0.1_eV_of_zero_in_one_or_more": 1, "their_mean_span": "0.09 eV, or 9% of the shifts' mean size"}, "clean_face's_top_atoms'_binding_energies_in_r²SCAN_eV": ["O bonded to H and 2 Zr, 0.0 Å deep: 535.68", "O bonded to H and 2 Zr, 0.3 Å deep: 536.22", "Zr bonded to 7 O, 1.2 Å deep: 186.55", "O bonded to 3 Zr, 1.2 Å deep: 534.07", "Zr bonded to 6 O, 1.7 Å deep: 185.88", "O bonded to 4 Zr, 2.6 Å deep: 534.58", "Zr bonded to 7 O, 2.0 Å deep: 186.24", "O bonded to 3 Zr, 1.8 Å deep: 534.34", "O bonded to 3 Zr, 2.8 Å deep: 534.17"], "structure": {"about": "In Å, with z along the outward normal. The atoms with lines are numbered, and the rest of the species and the slab's nearest atoms follow.", "cell_ang": [[11.97, 0.0, 0.0], [-4.981, 11.115, 0.0], [0.0, 0.0, 26.0]], "atoms": ["P1 0.00 0.00 0.00", "O2 1.15 -0.03 -0.96", "C3 0.56 0.40 1.64", "O4 -1.12 1.02 -0.41", "C5 1.84 2.12 3.02", "C6 2.52 3.48 3.01", "Zr7 0.91 -0.31 -3.16", "C 1.25 1.77 1.66", "O -0.72 -1.39 0.06", "H 3.34 3.50 2.28", "H 1.82 4.27 2.74", "H 2.94 3.72 3.99", "H 1.04 2.11 3.77", "H 2.55 1.35 3.31", "H 0.53 2.54 1.36", "H 2.04 1.78 0.90", "H 1.26 -0.39 1.95", "H -0.29 0.37 2.32", "H -0.67 -1.75 -0.89", "H -0.83 1.98 -0.77", "O -0.69 3.20 -1.52", "O -0.41 -1.89 -2.47", "H -1.16 3.94 -1.11", "O 0.83 -0.74 -5.18", "O 2.88 0.29 -3.46", "O 0.47 1.71 -3.01", "O 2.13 -2.14 -2.85", "H -1.98 -3.54 -1.18", "O -1.26 0.13 -3.92", "H -2.80 -0.41 -1.34", "O -1.46 -4.23 -1.60", "Zr -1.60 2.18 -3.38", "O -3.31 -1.03 -1.89", "O 3.00 2.66 -1.91", "H 3.51 3.29 -1.38", "Zr 0.61 -3.79 -2.89", "Zr -2.19 -1.83 -3.63", "H 4.40 0.26 -1.23", "Zr 4.04 -1.52 -3.34", "O -3.53 1.59 -2.83", "Zr -0.89 0.24 -6.04", "Zr 1.30 3.67 -2.92"]}, "run_times": ["the ground state of a slab in VASP, in PBEsol and then r²SCAN and then HSE06, with its answer to a field (145 atoms): 4,080 s on 16 vCPUs (AMD EPYC).", "a core hole of a slab in VASP, in PBEsol and then r²SCAN and then HSE06, 7 runs (145 atoms): 1,513 to 3,139 s each on 16 vCPUs (AMD EPYC, Intel Xeon)."]}